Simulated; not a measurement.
{"formula": "SrGeTeO6", "space_group": "P312", "property": "point defect", "of": {"defect": "Cr on Te's site"}, "method": {"name": "HSE06 supercell at one k-point, with the atoms held where r²SCAN left them after a search in PBEsol, and corrected for its size", "program": "VASP 6.6.1, with our DFT code for the band gap and the permittivities, and pydefect 0.10.1 for the correction", "known_error": "Twelve levels of V to Ni in five semiconductors, none an oxide or halide, lay 0.2 eV too near the valence band on average and up to 0.75."}, "notes": ["Charges from +2 to −4 were calculated, in a supercell of 72 atoms whose images lie 10.2 Å apart. There, at one mean-value k-point, away from Γ, VASP relaxed 33 defect structures with PBEsol, and then, with r²SCAN, the best at each charge that the defect held. A relaxation stops, often at its first step in the second functional, once it is predicted to gain under 4 meV more in the first or 8 meV in the second, and that gain is counted. One that runs out of steps may have up to 50 meV left. The size correction (after Kumagai and Oba) uses a static permittivity of 6.9 to 10.1 by axis.", "An electron that might trap itself beside it wasn't sought. This Cr has no valence electron left to give once the defect's charge is 0, so at +2 the further holes are on the host's atoms. Only the nearest neighbours are listed, so longer bonds may be left out.", "The remaining notes are on the crystal's structure and ground state.", "The gap in r²SCAN is typically 20 to 30% too narrow, by our tests."], "caution": "Some of these results are doubtful; see the notes after them.", "values": {"host_band_gap_eV": 5.13, "stable_charges": [2, 1, 0, -1, -2, -3], "further_charges_may_be_stable": true, "transition_levels": [{"charges": "+2/+1", "above_valence_band_eV": 0.72, "below_conduction_band_eV": 4.41}, {"charges": "+1/0", "above_valence_band_eV": 1.14, "below_conduction_band_eV": 3.99}, {"charges": "0/-1", "above_valence_band_eV": 1.94, "below_conduction_band_eV": 3.19}, {"charges": "-1/-2", "above_valence_band_eV": 3.39, "below_conduction_band_eV": 1.73}, {"charges": "-2/-3", "above_valence_band_eV": 5.11, "below_conduction_band_eV": 0.02}]}, "structure": {"cell": {"a": 5.079, "c": 5.442}, "sites": [["Sr", "1a", 0, 0, 0], ["Ge", "1d", "1/3", "2/3", 0.5], ["Te", "1f", "2/3", "1/3", 0.5], ["O", "6l", 0.004, 0.3823, 0.6977]], "relaxed_in": "r²SCAN", "starting_structure": "a measured one from the Crystallography Open Database"}, "ground_state": {"method": "r²SCAN", "program": "our DFT code", "energy_above_hull_meV_per_atom": 0, "magnetic_order": "none"}, "notes_on_the_results": {"notes": ["VASP then ran HSE06 on nine of the defect's structures and on the perfect cell, with the atoms held. Those are the states that were stable in r²SCAN or might become so, with any other spin that lay lowest in PBEsol but that neither of the two could hold, and the hybrid hasn't tested any other charge. The valence-band top is the perfect cell's highest level, moved by r²SCAN's step from its k-point to the true top, and the gap of 5.1 eV is HSE06's by our DFT code. These values leave out spin–orbit coupling, which hardly changes the ground state's gap.", "As the Fermi level rises through the gap, the defect's charge goes from +2 to +1, then 0, then −1, then −2, then −3. (+2/+1) lies 0.72 eV above the valence-band top and 4.41 eV below the conduction-band bottom. (+1/0) lies 1.14 eV above the valence-band top and 3.99 eV below the conduction-band bottom. (0/−1) lies 1.94 eV above the valence-band top and 3.19 eV below the conduction-band bottom. (−1/−2) lies 3.39 eV above the valence-band top and 1.73 eV below the conduction-band bottom. (−2/−3) lies 5.11 eV above the valence-band top and 0.02 eV below the conduction-band bottom.", "Counting from the valence-band top, the study from r²SCAN's energies, in the same gap, has (+2/+1) at 0.47 eV; (+1/0) at 1.08 eV; (0/−1) at 2.60 eV; (−1/−2) at 3.98 eV.", "At a charge of 0, it has 6 O at 1.83 Å, where Te had 6 O at 1.93 Å. At a charge of −1, with one unpaired electron and 83% of the atoms' spin on one Cr, it has 6 O at 1.87 Å, where Te had 6 O at 1.93 Å. At a charge of +1, with one unpaired electron and 64% of the atoms' spin on one O, it has 6 O at 1.70 to 2.13 Å, where Te had 6 O at 1.93 Å, and lies 0.3 Å off the site. At a charge of −2, with two unpaired electrons and 93% of the atoms' spin on one Cr, it has 6 O at 1.87 to 1.97 Å, where Te had 6 O at 1.93 Å. At a charge of +2, it has 6 O at 1.70 to 1.94 Å, where Te had 6 O at 1.93 Å, and lies 0.4 Å off the site, and two O have formed a bond of 1.50 Å.", "In HSE06 some of the charge is in a band at a charge of −4, so that state is left out.", "At a charge of +2 the run of a structure that isn't among the stable ones in r²SCAN didn't finish soundly, and is left out.", "At a charge of +1, HSE06 leaves a force of 0.8 eV/Å, net of any in the perfect cell, on an atom, so that state might gain up to some tenths of an eV by relaxing.", "At a charge of −2 at least one starting structure didn't settle, or rearranged the whole cell, and is left out. Where Cr has a partly filled d or f shell, its levels are less sure, since its structures and spins come from semilocal functionals, and a hybrid too can misplace such a shell. At a charge of +2 a state with two unpaired electrons lay lowest in PBEsol, but had some of its charge in a band. So the one that was kept, with no unpaired electrons, may be an excited state, and that charge more stable than it seems. That near the conduction-band bottom, and at so high a charge, (−2/−3) may not lie in the gap at all, given the error of the correction for the cell's size.", "In the study in r²SCAN, but for the move of the valence-band top to HSE06's, the last hole at a charge of +2 and +1 is bound hardly more deeply, if at all, than one that traps itself in the perfect crystal, which gains 0.89 eV with its self-interaction avoided. So it may belong or pass to the host, and those charges may not be stable. In the study in r²SCAN, the last electron at a charge of −3 is bound hardly more deeply, if at all, than one that traps itself in the perfect crystal, which gains 0.45 eV with its self-interaction avoided. So it may belong or pass to the host, and that charge may not be stable. HSE06 often makes so wide a gap too narrow, by a few tenths of an eV or, in the widest, by over 2 eV, so levels may lie further from one edge or both than is given, and one just inside the true gap may be missed."]}, "run_times": {"this_property": ["Our DFT code, r²SCAN single point (9 atoms, 81 k-points): 11 s on 4 vCPUs (AMD EPYC).", "Our DFT code, HSE06 single point with band energies (9 atoms, 4×4×4 k-mesh, bands at 1 k-point): 19 s on 16 vCPUs (AMD EPYC).", "Our DFT code, r²SCAN single point with band energies (9 atoms, 6×6×6 k-mesh, bands at 4 k-points): 11 s on 4 vCPUs (AMD EPYC).", "Our DFT code, r²SCAN DFPT Γ-point phonons, permittivity and Born charges with their ground state (9 atoms, 81 k-points, further k-points of its own for the field's response): 14 s on 16 vCPUs (AMD EPYC).", "pydefect, finite-size charge corrections, 44 runs: 1 to 4 s each on 4 vCPUs, summing to 1.9 min.", "Its runs, timed or not, include those on the perfect crystal, and the semilocal search for the defect's structures."]}}